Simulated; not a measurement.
{"formula": "Sr2CaUO6", "space_group": "P2_1/c", "property": "refractive index and optical absorption", "method": {"name": "r²SCAN by independent particles, moved to HSE06's gap, without excitons, local fields, phonons or spin–orbit coupling", "program": "dft", "known_error": "In our tests on 54 crystals with direct gaps over 1.2 eV, it missed the refractive index measured below the gap by 3% on average, while Abbe numbers were about a quarter too high, and absorption near the edge was often only half the measured."}, "notes": ["The onsets share the error of HSE06's gap. In our three tests on gaps that end in an empty f level, HSE06 without spin–orbit coupling lay 0 to 1.1 eV above the measured optical gap.", "The remaining notes are on the crystal's structure and ground state.", "Where empty 5f levels set the gap, that in r²SCAN can be far narrower than a hybrid functional's, and we haven't tested it against measurement.", "With spin–orbit coupling a gap in r²SCAN is usually too narrow, so it needn't be nearer the real one than the gap without."], "caution": "Some of these results are doubtful; see the notes after them.", "values": {"refractive_index_at_long_wavelengths": 1.91, "electronic_permittivity": 3.66, "refractive_index_at_589_nm": 1.95, "refractive_index_at_589_nm_by_polarisation": {"at 17° from c": 1.94, "along b": 1.95, "at 18° from a": 1.96}, "birefringence_at_long_wavelengths": 0.018, "birefringence_at_589_nm": 0.019, "abbe_number": 36, "onset_of_direct_absorption_at_1_per_μm_eV": 4.9, "onset_above_band_gap_eV": 0.76, "onset_of_direct_absorption_at_10_per_μm_eV": 5.19, "direct_absorption_at_589_nm_per_μm": 0, "efficiency_of_an_ideal_solar_cell_0.5_μm_thick_by_direct_absorption_percent": 0.0}, "structure": {"cell": {"a": 5.929, "b": 6.087, "c": 10.301, "beta": 124.89}, "sites": [["Sr", "4e", 0.2343, 0.0482, 0.7475], ["Ca", "2a", 0, 0, 0], ["U", "2d", 0.5, 0, 0.5], ["O", "4e", 0.1678, 0.1888, 0.4509], ["O", "4e", 0.2523, 0.72, 0.4393], ["O", "4e", 0.3688, 0.0425, 0.2655]], "relaxed_in": "r²SCAN", "starting_structure": "a calculated one from the Materials Project"}, "ground_state": {"method": "r²SCAN", "program": "dft", "energy_above_hull_meV_per_atom": 0, "magnetic_order": "none"}, "notes_on_the_results": {"notes": ["Every transition is moved up by 1.68 eV, which makes the least direct gap 4.17 eV, as in HSE06. The band gap in HSE06 is 4.14 eV, and without phonons nothing is absorbed between the two.", "The transition across r²SCAN's least direct gap, at Γ, is forbidden or nearly so: its Kane energy 2|p|²/m is under 0.01 eV. No transition at that point up to 3.0 eV higher has a mean Kane energy of 1 eV.", "Direct absorption that is under 1 per μm, but can still matter in a thick piece, begins at the least direct gap of 4.17 eV.", "Some polarisation reaches 1 per μm at 4.31 eV, and each has done so by 4.65 eV. But they don't all reach it at once until 5.07 eV.", "Up to 11 eV, the mean ε₂, smoothed, has 5 peaks, of which the lowest in energy and the most prominent are 3.7 at 5.8 eV, 2.3 at 6.9 eV, 5.2 at 7.8 eV and 5.0 at 9.1 eV.", "With an empty 5f shell, the real absorption can begin far under HSE06's gap. UO₃'s begins about 1 eV under it (Wei et al., Chem. Sci. 16, 6744, 2025), and uranyl salts absorb from 2.5 eV (Skrodzki et al., Sci. Rep. 8, 11629, 2018), though our HSE06 gives UO₂F₂ a gap of 5.0 eV. If p, d or f levels of uranium form a band edge, spin–orbit coupling mixes them, which can brighten a weak or forbidden transition, though not one that parity forbids, and can shrink the spread between polarisations. r²SCAN misplaces the f levels of uranium, so the transitions from or to them are unreliable.", "Spin–orbit coupling, which is left out, narrows the least direct gap by 0.32 eV, and may move the onsets by as much."]}, "run_times": {"this_property": ["HSE06 single point with band energies (20 atoms, 36 k-points, bands at 7 k-points): 3.6 min on 16 vCPUs (AMD EPYC).", "r²SCAN single point with independent-particle optics, 2 runs (20 atoms, 60 k-points): 39 s (1 k-point for the optics, 84 empty bands) and 9.5 min (118 empty bands) on 4 vCPUs (AMD EPYC).", "Together these used 99 vCPU-minutes."]}}